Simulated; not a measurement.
{"formula": "Tl2FeP2O6", "space_group": "C2/m", "property": "refractive index and optical absorption", "method": {"name": "r²SCAN+U by independent particles, moved to HSE06's gap, without excitons, local fields, phonons or spin–orbit coupling", "program": "dft", "known_error": "We have no test on magnets, and in our tests on 54 other crystals with direct gaps over 1.2 eV, it missed the refractive index measured below the gap by 3% on average."}, "notes": ["In a magnet one shift for all transitions is crude, and those within an ion's own shell, which colour many such crystals, are missing. If p, d or f levels of Tl form a band edge, spin–orbit coupling mixes them, which can brighten a weak or forbidden transition, though not one that parity forbids, and can shrink the spread between polarisations.", "Spin–orbit coupling, which is left out, narrows the band gap by an estimated 0.17 eV, and may move the onsets by as much.", "The onsets share the error of HSE06's gap. In our tests on 44 magnetic insulators of 3d metals, HSE06 missed the measured gap, mostly an edge of absorption, by 0.7 eV on average, and was usually too wide.", "The remaining notes are on the crystal's structure and ground state.", "In our tests on oxides, the gap in r²SCAN with a U missed measured ones by 0.5 eV on average, and was about as often too wide as too narrow.", "With spin–orbit coupling a gap in r²SCAN+U is usually too narrow, so it needn't be nearer the real one than the gap without.", "r²SCAN+U can choose the wrong magnetic order, or give one to a crystal that really has none."], "structure": {"cell": {"a": 9.759, "b": 5.788, "c": 6.461, "beta": 122.18}, "sites": [["Tl", "4i", 0.2243, 0, 0.6721], ["Fe", "2a", 0, 0, 0], ["P", "4i", 0.4292, 0, 0.2975], ["O", "4i", 0.2507, 0, 0.2235], ["O", "8j", 0.0246, 0.2791, 0.7819]], "relaxed_in": "r²SCAN+U (U = 2.5 eV on Fe)", "starting_structure": "a calculated one from the Alexandria database"}, "values": {"refractive_index_at_long_wavelengths": 2.04, "electronic_permittivity": 4.16, "refractive_index_at_589_nm": 2.09, "refractive_index_at_589_nm_by_polarisation": {"at 19° from c": 2.08, "along b": 2.09, "at 13° from a": 2.11}, "birefringence_at_long_wavelengths": 0.023, "birefringence_at_589_nm": 0.02, "abbe_number": 27, "onset_of_direct_absorption_at_1_per_μm_eV": 4.59, "onset_above_band_gap_eV": 0.73, "onset_of_direct_absorption_at_10_per_μm_eV": 4.96, "direct_absorption_at_589_nm_per_μm": 0, "efficiency_of_an_ideal_solar_cell_0.5_μm_thick_by_direct_absorption_percent": 0.0}, "ground_state": {"method": "r²SCAN+U", "program": "dft", "energy_above_hull_meV_per_atom": 50, "magnetic_order": "antiferromagnetic"}, "notes_on_the_results": {"notes": ["Every transition is moved up by 0.54 eV, which makes the least direct gap 3.86 eV, as in HSE06. That is also its band gap.", "The transition across r²SCAN+U's least direct gap is forbidden or nearly so: its Kane energy 2|p|²/m is under 0.01 eV. The first transition at that point whose mean Kane energy is 1 eV or more lies 1.18 eV higher.", "Direct absorption that is under 1 per μm, but can still matter in a thick piece, begins at the least direct gap of 3.86 eV.", "Some polarisation reaches 1 per μm at 4.08 eV, and at 4.68 eV all of them do, a spread of 0.60 eV. The first polarisation lies along b and the last at 15° from a, 90° apart. In between, the strongest absorption falls back to 0.42 per μm, at 4.20 eV.", "Up to 11 eV, the mean ε₂, smoothed by 0.1 eV, has peaks of 5.1 at 6.6 eV and 5.6 at 9.0 eV."]}, "run_times": {"this_property": ["HSE06 single point with band energies (22 atoms, 24 k-points, bands at 2 k-points, spin-polarised): 58 s on 16 vCPUs (AMD EPYC).", "r²SCAN+U single point with independent-particle optics (22 atoms, 144 k-points, 165 bands, k·p interpolation between the k-points, spin-polarised): 62 s on 16 vCPUs (AMD EPYC).", "r²SCAN+U single point with independent-particle optics (22 atoms, 144 k-points, 1 k-point for the optics, 45 empty bands, spin-polarised): 53 s on 16 vCPUs (AMD EPYC).", "Together these used 46 vCPU-minutes."]}}